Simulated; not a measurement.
{"formula": "UNbB4", "space_group": "P6/mmm", "property": "Bader charges", "method": {"name": "r²SCAN, with Bader's analysis of the density", "program": "our DFT code", "known_error": "In our tests on over 100 crystals, our DFT code's and VASP's mean charges of an element differed by 0.01 e in the median, and by about 0.3 e at most, in perchlorates, where our DFT code's match a calculation with all the electrons."}, "notes": ["A Bader charge is not an oxidation state: in a salt it's usually smaller, and in an alloy it also counts how the atoms share the space.", "Our own script averages the atoms' charges, and gives any maximum of the density on a bond between two like atoms of a non-metal or metalloid to those atoms.", "Electrons between the atoms, as in an electride, count as an atom's unless the density has a maximum there.", "The values leave out spin–orbit coupling.", "The remaining notes are on the crystal's structure and ground state.", "A partly filled 5f shell has several states in r²SCAN, and a calculation can end in one that is up to 0.1 eV per atom above the lowest, with another gap and another ranking of the magnetic orders. In our tests, r²SCAN's volumes for metals with moments on uranium ran from 4% too small to 7% too large.", "DFT can miss strong correlation in the 5f bands of uranium, so the real states at the Fermi level may be quite different.", "r²SCAN can give a metal moments that are too large, or that the real one lacks, and can choose the wrong order."], "caution": "The crystal's structure or ground state is in some doubt; see the notes after the results.", "structure": {"cell": {"a": 3.088, "c": 7.389}, "sites": [["U", "1a", 0, 0, 0], ["Nb", "1b", 0, 0, 0.5], ["B", "4h", "1/3", "2/3", 0.2727]], "relaxed_in": "r²SCAN", "starting_structure": "a calculated one, made by putting other elements into a structure from the Materials Project or the Crystallography Open Database and relaxing it with the learned potential PET-OMat"}, "values": {"mean_charges_e": {"U": 1.18, "Nb": 1.47, "B": -0.66}, "mean_basin_volumes_Å3": {"U": 16.8, "Nb": 11.4, "B": 8.2}}, "ground_state": {"method": "r²SCAN", "program": "our DFT code", "energy_above_hull_meV_per_atom": 0, "magnetic_order": "antiferromagnetic", "kind_of_order_is_decided_in_this_method": false}, "notes_on_the_results": {"notes": ["The remaining notes are on the crystal's structure and ground state.", "The ground state's moments on uranium are the spins alone, without the orbital moments that spin–orbit coupling brings. The real moments on uranium, and their order, may be quite different, and in many such metals they vanish.", "The magnetic order is undecided, since the lowest states are too close to rank with confidence."]}, "run_times": {"this_property": ["Our DFT code, r²SCAN single point with Bader charges (12 atoms, 1,024 k-points, spin-polarised): 26 s on 16 vCPUs (Intel Xeon)."]}}